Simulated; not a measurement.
{"step": "a step that breaks Cl222–H223 and forms In6–H223 and In7–Cl222, which the search gave in place of In• + HCl → In–Cl + H", "site": "a dangling bond on In, backed by two P and one O", "place": "0.9 Å into the InP from interface 2, the lower cation-terminated (001) face of InP under HfO₂", "stack": "HfO₂ on In-terminated InP(001)", "model": "The clean cell has 221 atoms and is 11.8 × 11.8 Å in the plane. It repeats 16 Å of InP and 12 Å of amorphous HfO₂, with no vacuum. The cell is a periodic stack of 16 Å of InP(001), at its own r²SCAN lattice in the plane, and 12 Å of amorphous HfO₂, of about 9.7 g/cm³. The channel's two faces have 36 In–O and 2 In–H bonds. Two of the crystal's own bonds beside them have opened. The film has just enough oxygen to close every shell. The learned potentials NEP89 and PET-MAD melted the film and cooled it over about 160 ps, with restraints that kept the faces' chosen bonds, the layers and a small dipole, and kept it from crystallising. It was chosen from several such quenches for a clean gap and a weak field in the channel, in r²SCAN. r²SCAN made and undid 24 defects in it, to let it settle, and relaxed its atoms and its period. A real interface has many local structures, and this is only one model.", "method": "Plane-wave PAW DFT in our DFT code, with waves that fade out about a cutoff of 510 eV and end at 561, the one k-point (¼, ¼, ¼) and 0.01 eV of Gaussian smearing. A model of springs sketched routes for this step, with its possible partners and the sides from which they meet. PET-MAD and another learned potential followed those, and proposed 3 routes. The meta-GGA r²SCAN took a single point at each one's top, and relaxed the ends of each, with all atoms free in a fixed lattice. It ran a climbing-image nudged elastic band of five inner images on 1 of them. The values in the screened hybrid HSE06, the double range-separated hybrid HISS, the long-range corrected hybrid LC-ωPBE, r²SCAN+rVV10 and the GGA RPBE are single points on r²SCAN's structures. The periodic images of each stage's fitted dipole are removed by this study's own model of layered dielectrics. Every functional's start, top and end were solved with a search for lower electronic states. This is one step at one site of one model, and another mechanism can be lower. The energies have no vibrations, tunnelling or temperature.", "known_errors": "Against 10 measured activation energies of H₂'s reaction with dangling bonds and of the H's loss, with zero-point terms, HSE06 was 0.35 eV off on average (16% of their size). That missed our marks, but beat predicting no change between like cases. The others' mean misses were: HISS 0.36 eV (17%), r²SCAN 0.39 eV (18%). At the Si and Ge of a channel, its barriers counted from H₂ in the gas were on average 0.33 eV too low (21%), and its energies to free an H atom 0.48 eV too high (18%). Some of the measured barriers count from H₂ dissolved in the oxide, which could move that first error by 0.1 eV (6%) either way. Those are all in Si, SiGe, SiC or SiO₂, and no other material's, passivant's or step's energy was checked. In 162 cases drawn at random, a wider search from another seed found a top over 0.1 eV lower in r²SCAN for 11, by up to 1.05 eV (65% of its barrier). In 124 cases, VASP's r²SCAN barrier on the same structures differed by 0.01 eV on average (0.9%). A site alone was relaxed once from the clean stack's structure, with no search for lower forms. ", "notes": ["The path was begun for the named step, so a more direct one between these ends can be much lower.", "In r²SCAN the H that is given off ends bonded to In6, and not as a free atom.", "In r²SCAN the program warned that an end may lie above its minimum, which would make the barrier from it too low.", "In r²SCAN the path dips at least 0.10 eV under its end on that side of the top, so the barrier from that dip is higher.", "The hybrids' values are single points on r²SCAN's path.", "In r²SCAN another route's start, with the reactants placed otherwise, lies 0.18 eV under this one's, so the barrier from there is that much higher.", "In HSE06, HISS, r²SCAN, r²SCAN+rVV10 and RPBE the start has an electron in the stack's own bands, or on atoms further from the site. Its energy then may depend on this thin cell, so no barrier or reaction energy uses it.", "In HSE06, HISS, LC-ωPBE, r²SCAN, r²SCAN+rVV10 and RPBE the top has an electron in the stack's own bands, or on atoms further from the site. Its energy then may depend on this thin cell, so no barrier or reaction energy uses it.", "In LC-ωPBE the start has spin or a change of bonds elsewhere in the stack. Its energy then depends on this thin cell, so no barrier or reaction energy uses it."], "conventions": "The reaction energy is the end's less the start's. Each is this route's own local minimum, with the reactants or the products side by side, and their lowest form can lie well under it. Atoms keep their numbers in the clean stack, but for added ones and the site's own H, which follow those, and z runs across the layers. Each near atom is given in one periodic image, so a bond may cross the cell's edge. An IAO charge is an atom's charge in our DFT code's intrinsic atomic orbitals.", "bonds_in_r²SCAN": {"broken": ["Cl222–H223"], "formed": ["In6–H223", "In7–Cl222"]}, "paths": {"r²SCAN": {"distance_along_it_angstrom": [0.0, 0.41, 0.82, 1.44, 1.9, 2.61, 3.16], "uncorrected_energy_eV": [0.0, 0.02, 0.07, -0.17, -0.12, -0.06, -0.08], "lengths_angstrom": {"In6–Cl222": [3.97, 4.06, 3.92, 3.54, 3.58, 3.75, 3.64], "In6–H223": [2.83, 2.82, 2.66, 2.14, 1.94, 1.81, 1.83], "In7–Cl222": [3.19, 3.11, 3.11, 3.07, 2.91, 2.72, 2.72], "Cl222–H223": [1.35, 1.31, 1.31, 1.47, 1.78, 2.44, 2.82]}}}, "hydrogen's_vibrations_in_r²SCAN": {"moving_atoms_with_all_others_held": ["H223"], "harmonic_modes_per_cm": {"start": [428, 476, 1989], "top": [175, 381, 2208], "end": [344, 427, 1210]}, "note": "The top's unstable mode needs atoms that are held here, so it isn't among these, and the top's zero-point term keeps a mode too many.", "zero_point_energy_to_add_eV": {"barrier": {"H": -0.008, "D": -0.006}, "reverse_barrier": {"H": 0.049, "D": 0.034}, "reaction_energy": {"H": -0.057, "D": -0.04}}}, "electrons_in_HSE06": {"gap of InP, eV": 1.32, "start": {"iao_charges": {"Cl222": -0.1, "H223": 0.18, "In6": 0.74}, "hirshfeld_spins": {"In8": 0.22, "O104": 0.08, "P16": 0.08, "P13": 0.07}}, "top": {"iao_charges": {"Cl222": -0.05, "H223": 0.19, "In6": 0.65}, "hirshfeld_spins": {"In6": 0.08, "In8": 0.06, "P15": 0.04, "In24": 0.04}}, "end": {"iao_charges": {"Cl222": -0.42, "H223": -0.07, "In6": 0.69}, "hirshfeld_spins": {"P15": 0.35, "H223": 0.24, "In6": 0.1}, "localised orbitals over the valence edge of InP": [{"eV": 0.56, "spin": "down", "filling": 0.0, "largest_shares": {"P15": 0.3, "H223": 0.26, "In6": 0.06, "In21": 0.05}}]}}, "ends_in_r²SCAN": {"start": [{"atom": "Cl222", "bonds_angstrom": {"H223": 1.346, "Hf144": 3.089}, "bond_angles_degrees": [102.0]}, {"atom": "H223", "bonds_angstrom": {"Cl222": 1.346}}, {"atom": "In6", "bonds_angstrom": {"O103": 2.104, "O171": 2.154, "P14": 2.454, "P15": 2.592}, "bond_angles_degrees": [77.5, 90.3, 104.6, 117.6, 121.9, 142.1]}], "end": [{"atom": "Cl222", "bonds_angstrom": {"In7": 2.717, "Hf144": 2.868}, "bond_angles_degrees": [86.3]}, {"atom": "H223", "bonds_angstrom": {"In6": 1.832}}, {"atom": "In6", "bonds_angstrom": {"H223": 1.832, "O103": 2.129, "O171": 2.184, "P14": 2.488, "P15": 2.691}}]}, "near_atoms_in_r²SCAN_angstrom": {"start": {"H223": [-0.51, -0.04, 0.24], "Cl222": [-0.28, -1.0, -0.67], "P15": [-1.44, 0.84, 1.77], "In6": [0.08, 2.68, 0.77], "O107": [2.69, 0.47, -1.01], "O164": [0.14, 1.42, -2.68], "In7": [-3.27, -0.5, 0.34], "In24": [0.03, -0.78, 3.22], "P16": [1.45, -2.37, 1.75], "In3": [3.11, -1.11, 0.32], "O111": [-3.02, -0.17, -1.75], "O171": [1.42, 3.07, -0.87], "Hf144": [-1.54, 0.22, -3.22], "Hf142": [2.05, 0.17, -3.03], "O157": [0.25, -0.81, -3.64], "O165": [2.0, -2.1, -2.49], "O103": [-1.15, 3.71, -0.59], "Hf218": [-0.15, 3.33, -2.33], "O112": [-0.41, -3.84, -1.53], "O202": [-1.8, -2.13, -3.09], "Hf189": [0.27, -2.91, -3.43], "P14": [1.59, 3.87, 2.3], "In17": [2.95, 2.13, 3.55]}, "top, those over 0.1 Å from the start": {"H223": [0.0, 0.0, 0.0], "Cl222": [-0.36, -1.08, -0.66], "In6": [0.13, 2.55, 0.73]}, "end, those over 0.1 Å from the start": {"H223": [0.9, 0.8, 1.11], "Cl222": [-0.52, -0.82, -0.7], "P15": [-1.58, 0.79, 1.91], "In6": [0.19, 2.45, 0.74], "In7": [-3.06, -0.58, 0.23], "O111": [-3.11, -0.21, -1.85], "O103": [-1.11, 3.55, -0.54]}}, "run_times": ["r²SCAN relaxation in our DFT code (221 atoms): 172 s on 16 vCPUs (AMD EPYC).", "r²SCAN single point with a search for lower states in our DFT code, 6 runs (220 to 222 atoms): 165 to 650 s each on 32 vCPUs (AMD EPYC, Intel Xeon).", "sketches of the reaction's routes from a model of springs: 4 s on 2 vCPUs (AMD EPYC).", "searches for saddles and their ends with a learned potential, and not DFT (222 atoms): 31 s on one shared H100.", "r²SCAN single point in our DFT code, 3 runs (222 atoms): 155 to 195 s each on 16 vCPUs (AMD EPYC, Intel Xeon).", "r²SCAN relaxation of a reaction's end in our DFT code, 10 runs (220 to 222 atoms): 301 to 1,290 s each on 16 vCPUs (AMD EPYC, Intel Xeon, Intel Xeon 6975P-C).", "search of the reaction's routes with the learned potential PET-MAD (222 atoms): 502 s on 16 vCPUs (Intel Xeon).", "r²SCAN elastic band in our DFT code (222 atoms): 3,297 s on 32 vCPUs (AMD EPYC).", "HSE06 single point with a search for lower states in our DFT code, 6 runs (220 to 222 atoms): 66 to 107 s each on one H100.", "HISS single point with a search for lower states in our DFT code, 6 runs (220 to 222 atoms): 78 to 129 s each on one H100.", "RPBE single point with a search for lower states in our DFT code, 6 runs (220 to 222 atoms): 85 to 517 s each on 32 vCPUs (AMD EPYC, Intel Xeon).", "r²SCAN+rVV10 single point with a search for lower states in our DFT code, 6 runs (220 to 222 atoms): 134 to 450 s each on 32 vCPUs (AMD EPYC, Intel Xeon).", "LC-ωPBE single point with a search for lower states in our DFT code, 6 runs (220 to 222 atoms): 157 to 305 s each on one H100.", "r²SCAN displacements of hydrogen in our DFT code, 3 runs (222 atoms): 637 to 1,865 s each on 16 vCPUs (AMD EPYC, Intel Xeon)."]}